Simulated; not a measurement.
{"formula": "MgFeF4", "space_group": "C2/c", "property": "electric field gradients and quadrupole couplings", "method": {"name": "r²SCAN+U (U = 2.5 eV on Fe)", "program": "dft", "known_error": "In our tests on 74 crystals, none a known magnet or with a U, 83 quadrupole couplings lay typically 10% from the measured ones, but small ones can be far off, and in four salts with nearly degenerate d orbitals Fe's Mössbauer splittings were mostly 1.6 to 3 times too large."}, "notes": ["The gradients are for atoms at rest. Vzz is the tensor's principal value of largest size. A coupling is the size of eQVzz/h, for the isotope's tabulated quadrupole moment Q (Stone, IAEA, INDC(NDS)-0833, 2021). A site's number counts its element's sites in the structure's order.", "The gradients are those of the magnetic state, whose order, uneven filling of the orbitals or slight distortion can give a site a gradient or an asymmetry that the structure's symmetry forbids. Where it makes a site's atoms differ, the largest is given. An NQR line leaves out the hyperfine field of that order, which would split it.", "The remaining notes are on the crystal's structure and ground state.", "In our tests on five chlorides and bromides, the gap in r²SCAN with a U was up to 1.5 eV too narrow. We have tested no fluoride, whose gap may be several eV too narrow.", "r²SCAN+U can choose the wrong magnetic order, or give one to a crystal that really has none."], "caution": "Some of these results are doubtful; see the notes after them.", "structure": {"cell": {"a": 6.861, "b": 10.843, "c": 4.915, "beta": 132.74}, "sites": [["Mg", "4e", 0, 0.0867, 0.25], ["Fe", "4e", 0, 0.654, 0.25], ["F", "8f", 0.1842, 0.2032, 0.1834], ["F", "8f", 0.2337, 0.0432, 0.7853]], "relaxed_in": "r²SCAN+U (U = 2.5 eV on Fe)", "starting_structure": "a calculated one from the Alexandria database"}, "values": {"sites": {"Mg": {"Vzz_1e21_V_per_m2": -0.93, "asymmetry": 0.21, "Vzz_axis": "at 46° to its shortest bond (to F)", "isotope": "25Mg", "quadrupole_coupling_size_MHz": 4.48, "highest_NQR_line_MHz": 1.33}, "Fe": {"Vzz_1e21_V_per_m2": 17.5, "asymmetry": 0.23}, "F1": {"Vzz_1e21_V_per_m2": -5.88, "asymmetry": 0.33}, "F2": {"Vzz_1e21_V_per_m2": 4.45, "asymmetry": 0.91}}}, "ground_state": {"method": "r²SCAN+U", "program": "dft", "energy_above_hull_meV_per_atom": 53, "magnetic_order": "antiferromagnetic", "kind_of_order_is_decided_in_this_method": false}, "notes_on_the_results": {"notes": ["Where the asymmetry is near 1, Vzz's sign and axis say little.", "The remaining notes are on the crystal's structure and ground state.", "The magnetic order is undecided, since the lowest states are too close to rank with confidence.", "The electrons with a U may settle in several states, and this is the lowest that a search found in this cell."]}, "run_times": {"this_property": ["r²SCAN+U single point with electric field gradients (24 atoms, 144 k-points, spin-polarised): 29 s on 16 vCPUs (AMD EPYC)."]}}